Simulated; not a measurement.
{"formula": "RbAgCrO4", "space_group": "P31c", "property": "electric field gradients and quadrupole couplings", "method": {"name": "r²SCAN", "program": "dft", "known_error": "In our tests on 74 crystals, 83 quadrupole couplings of various elements lay typically 10% from the measured ones, and within 25% four times in five, though small ones can be far off."}, "notes": ["The gradients are for atoms at rest. Vzz is the tensor's principal value of largest size. A coupling is the size of eQVzz/h, for the isotope's tabulated quadrupole moment Q (Stone, IAEA, INDC(NDS)-0833, 2021). A site's number counts its element's sites in the structure's order.", "The remaining notes are on the crystal's structure and ground state.", "The gap in r²SCAN is typically 20 to 30% too narrow, by our tests."], "caution": "Some of these results are doubtful; see the notes after them.", "structure": {"cell": {"a": 5.648, "c": 9.281}, "sites": [["Rb", "2a", 0, 0, 0], ["Ag", "2b", "1/3", "2/3", 0.2273], ["Cr", "2b", "1/3", "2/3", 0.7997], ["O", "2b", "1/3", "2/3", 0.9759], ["O", "6c", 0.0806, 0.3712, 0.7418]], "relaxed_in": "r²SCAN", "starting_structure": "a calculated one, made by putting other elements into a structure from the Materials Project or the Crystallography Open Database and relaxing it with the learned potential PET-OMat"}, "values": {"sites": {"Rb": {"Vzz_1e21_V_per_m2": -5.17, "asymmetry": 0.0, "Vzz_axis": "along c", "isotope": "87Rb", "quadrupole_coupling_size_MHz": 16.7, "highest_NQR_line_MHz": 8.35}, "Ag": {"Vzz_1e21_V_per_m2": 7.32, "asymmetry": 0.0}, "Cr": {"Vzz_1e21_V_per_m2": -0.126, "asymmetry": 0.0, "isotope": "53Cr", "quadrupole_coupling_size_MHz": 0.455, "highest_NQR_line_MHz": 0.228}, "O1": {"Vzz_1e21_V_per_m2": 4.27, "asymmetry": 0.0, "isotope": "17O", "quadrupole_coupling_size_MHz": 2.64, "highest_NQR_line_MHz": 0.792}, "O2": {"Vzz_1e21_V_per_m2": 3.51, "asymmetry": 0.8, "isotope": "17O", "quadrupole_coupling_size_MHz": 2.17, "highest_NQR_line_MHz": 0.593}}}, "ground_state": {"method": "r²SCAN", "program": "dft", "energy_above_hull_meV_per_atom": 24, "magnetic_order": "none"}, "notes_on_the_results": {"notes": ["Where the asymmetry is near 1, Vzz's sign and axis say little."]}, "run_times": {"this_property": ["r²SCAN single point with electric field gradients (14 atoms, 196 k-points): 18 s on 4 vCPUs (AMD EPYC)."]}}